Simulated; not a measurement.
{"formula": "TmCuSn", "space_group": "P6_3/mmc", "property": "phonon spectrum", "method": {"name": "harmonic phonons by finite displacements in r²SCAN", "program": "Our DFT code for the forces and phonopy 4.13 for the interpolation, with our own scripts for the force constants and sums", "known_error": "In our tests of r²SCAN, 11 of 136 crystals with a measured structure had an imaginary mode, and in 7 crystals whose lowest mode was at 20i to 73i cm⁻¹, VASP's lay within 9 cm⁻¹ of it."}, "notes": ["The force constants are from frozen waves at 8 distinct wavevectors, on a superlattice that is at least 14 Å across.", "The electrons are smeared by 0.15 eV, which weakens any anomaly that comes from the Fermi surface.", "The zone's boundary is listed only where a wave doubles the cell.", "In a metal an imaginary mode can depend on the functional: in our test on a compound without moments, one of about 70i cm⁻¹ in r²SCAN was a real 75 in PBEsol.", "The k-points can move a metal's low modes far: in our tests a denser mesh raised one by half in one metal, and made a large imaginary one real in another.", "The dispersion's lines are in the reciprocal axes of the conventional cell, and run from Γ up to the wave that doubles the primitive cell. A point with * is interpolated, which is least sure for the lowest branches, and can make a real mode imaginary.", "A negative frequency is an imaginary one.", "Our tests of these vibrations against measurement had no crystal with a partly filled 4f shell in the core.", "The values leave out spin–orbit coupling.", "The remaining notes are on the crystal's structure and ground state.", "A real form can lie above another if it is made at high pressure or temperature. DFT can also misrank two forms, as r²SCAN puts rutile above anatase, and hcp Co above bcc.", "Tm is calculated as trivalent, with its 4f electrons held in the core, so their moment and levels are left out. Its PAW file is pslibrary's, regenerated with an added f projector that was set by agreement with VASP.", "The ground state's values with spin–orbit coupling are our DFT code's without it, plus the changes that VASP finds in r²SCAN, since our DFT code can't add it with our PAW files that hold 4f electrons in the core."], "caution": "Some of these results are doubtful; see the notes after them.", "values": {"has_imaginary_modes": true, "most_imaginary_frequency_cm-1": -109, "most_imaginary_at": "Γ", "highest_frequency_cm-1": 221, "optical_frequencies_at_gamma_cm-1": [-109, 45, 90, 90, 92, 92, 104, 110, 123, 123, 134, 210, 210, 214, 214], "frequencies_at_zone_boundary_cm-1": {"M": [-45, -38, 62, 68, 86, 86, 87, 88, 91, 103, 103, 119, 148, 160, 190, 192, 212, 218], "A": [-45, -45, 53, 53, 53, 53, 72, 72, 114, 114, 114, 114, 126, 126, 212, 212, 212, 212], "L": [-40, -40, 67, 67, 72, 72, 88, 88, 100, 100, 111, 111, 155, 155, 191, 191, 215, 215]}, "dispersion_cm-1": {"(ζ, 0, 0)": {"ζ = 0": [-109, 0, 0, 0, 45, 90, 90, 92, 92, 104, 110, 123, 123, 134, 209, 209, 214, 214], "ζ = 1/8*": [-101, 25, 27, 40, 46, 85, 90, 92, 97, 108, 110, 121, 123, 132, 207, 210, 212, 214], "ζ = 1/4": [-82, 23, 46, 51, 76, 81, 90, 90, 103, 104, 115, 116, 125, 135, 202, 207, 210, 216], "ζ = 3/8*": [-60, -24, 59, 66, 76, 88, 88, 91, 96, 104, 107, 119, 139, 149, 195, 198, 211, 217], "ζ = 1/2": [-45, -38, 62, 68, 86, 86, 87, 88, 91, 103, 103, 119, 148, 160, 190, 192, 212, 218]}, "(ζ, ζ, 0)": {"ζ = 0": [-109, 0, 0, 0, 45, 90, 90, 92, 92, 104, 110, 123, 123, 134, 209, 209, 214, 214], "ζ = 1/6*": [-75, 15, 56, 57, 74, 80, 90, 96, 103, 104, 115, 119, 125, 136, 198, 204, 212, 217], "ζ = 1/4": [-52, -27, 71, 72, 76, 85, 86, 88, 104, 105, 116, 120, 147, 153, 186, 189, 216, 220], "ζ = 1/3*": [-37, -37, 73, 73, 79, 86, 86, 87, 102, 111, 111, 124, 167, 167, 172, 172, 219, 221], "ζ = 1/2": [-45, -38, 62, 68, 86, 86, 87, 88, 91, 103, 103, 119, 148, 160, 190, 192, 212, 218]}, "(0, 0, ζ)": {"ζ = 0": [-109, 0, 0, 0, 45, 90, 90, 92, 92, 104, 110, 123, 123, 134, 209, 209, 214, 214], "ζ = 1/8*": [-103, 14, 14, 16, 42, 83, 83, 98, 98, 103, 111, 123, 123, 134, 210, 210, 213, 213], "ζ = 1/4*": [-89, 28, 28, 33, 34, 74, 74, 97, 104, 104, 115, 121, 121, 133, 210, 210, 213, 213], "ζ = 3/8*": [-68, -14, 41, 41, 53, 64, 64, 87, 109, 109, 118, 118, 120, 130, 211, 211, 213, 213], "ζ = 1/2": [-45, -45, 53, 53, 53, 53, 72, 72, 114, 114, 114, 114, 126, 126, 212, 212, 212, 212]}}, "density_of_states": {"bin_width_cm-1": 20, "percent_of_modes": [0, 1, 4, 14, 18, 19, 6, 6, 1, 7, 15, 0], "percent_imaginary": 10.2}, "mean_frequency_cm-1": null, "zero_point_energy_meV_per_atom": null, "vibrational_entropy_J_per_K_mol_atoms": null, "isochoric_heat_capacity_J_per_K_mol_atoms": null}, "structure": {"cell": {"a": 4.448, "c": 7.311}, "sites": [["Tm", "2a", 0, 0, 0], ["Cu", "2c", "1/3", "2/3", 0.25], ["Sn", "2d", "1/3", "2/3", 0.75]], "relaxed_in": "r²SCAN", "starting_structure": "a calculated one from the Materials Project"}, "ground_state": {"method": "r²SCAN", "program": "our DFT code", "energy_above_hull_meV_per_atom": 87, "magnetic_order_without_4f_moments": "none"}, "notes_on_the_results": {"notes": ["The imaginary modes weren't calculated again with more k-points, although too few can make one where the bands are steep.", "There are imaginary modes at 8 of the 8 wavevectors that were calculated. The lowest calculated mode is 109i cm⁻¹ at Γ. It has 71% of its kinetic energy on Cu and 29% on Sn, and moves the atoms mostly along c. Cu moves furthest. So the crystal, as calculated, would distort at 0 K, unless zero-point motion prevents it. Heat can make such a structure stable, which harmonic phonons can't show.", "The sums over the modes don't count as values, since they need every mode to be real. With every imaginary mode, which is 10.2% of all, taken as a real one of the same size, the sums over the zone give a mean frequency of 115 cm⁻¹, a zero-point energy of 21.4 meV per atom, and at 298 K an entropy of 43.4 and a heat capacity of 24.2 J/(K·mol of atoms).", "The remaining notes are on the crystal's structure and ground state.", "The crystal lies 87 meV per atom above another structure of this formula, one built by analogy with a form of TmAuSn, in space group F-43m."]}, "run_times": {"this_property": ["Our DFT code, r²SCAN single point (6 atoms, 1,152 k-points): 32 s on 4 vCPUs (Intel Xeon).", "Our DFT code, r²SCAN single point, 27 runs: from 47 s (6 atoms, 1,152 k-points) to 8.1 min (24 atoms, 288 k-points) on 16 vCPUs (Intel Xeon), summing to 87 min.", "phonopy, phonon spectrum and thermal properties from given force constants (6 atoms): 1 s on 4 vCPUs (Intel Xeon).", "phonopy, phonon density of states from given force constants (6 atoms): 1 s on 4 vCPUs (Intel Xeon).", "phonopy, phonon dispersion from given force constants (6 atoms): 1 s on 4 vCPUs (Intel Xeon).", "Together these used 23 vCPU-hours."]}}